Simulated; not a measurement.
{"formula": "LaCo2SbAs", "space_group": "P4/nmm", "property": "Mössbauer parameters", "of": {"nucleus": "121Sb"}, "method": {"name": "r²SCAN", "program": "dft", "known_error": "In our tests its isomer shifts missed 16 measured ones by 0.5 mm/s on average, and its quadrupole couplings missed 83 measured ones of various elements, three of them Sb's, by 10% in the median."}, "notes": ["The parameters are for atoms at rest. Velocities are for the γ ray of 37.13 keV. The coupling is eQVzz, for the ground level's tabulated quadrupole moment Q of −543 mb (Stone, IAEA, INDC(NDS)-0833, 2021).", "The hyperfine field rests on the calculated magnetic order, leaves out its orbital and dipolar parts, and isn't given as a value. At Sb in Pd₂MnSb it was 15% too large (Phys. Rev. C 13, OSTI 7362589).", "The isomer shift is against InSb, from the density at the nucleus by a straight line that is fitted to the measured shifts of 16 sites. In our tests that line put InSb itself at +0.47 mm/s, and not at zero. How well it ranks similar crystals hasn't been tested.", "Spin–orbit coupling is left out, which can move the gradients at and beside Sb. In our tests it moved some heavy elements' by next to nothing, and Bi's in Bi₂Se₃ by over half.", "The gradients are those of the magnetic state, whose order, uneven filling of the orbitals or slight distortion can give a site a gradient or an asymmetry that the structure's symmetry forbids.", "The remaining notes are on the crystal's structure and ground state.", "r²SCAN puts the magnetic metals Cr, Fe and Co too low in energy beside many of their compounds, so one that has been made can seem unstable, most of all where that element is among its competing phases.", "r²SCAN can give a metal moments that are too large, or that the real one lacks, and can choose the wrong order."], "caution": "The crystal's structure or ground state is in some doubt; see the notes after the results.", "values": {"sites": {"Sb": {"isomer_shift_mm_per_s": 2.18, "quadrupole_coupling_mm_per_s": -0.99, "Vzz_1e21_V_per_m2": 2.25, "asymmetry": 0.38, "Vzz_axis": "along c (towards a neighbouring Co)", "contact_hyperfine_field_T": null}}}, "structure": {"origin_choice": 2, "cell": {"a": 4.349, "c": 9.833}, "sites": [["La", "2c", 0.25, 0.25, 0.2677], ["Co", "2a", 0.75, 0.25, 0], ["Co", "2c", 0.25, 0.25, 0.5971], ["Sb", "2c", 0.25, 0.25, 0.8593], ["As", "2b", 0.75, 0.25, 0.5]], "relaxed_in": "r²SCAN", "starting_structure": "a calculated one from the Open Quantum Materials Database"}, "ground_state": {"method": "r²SCAN", "program": "dft", "energy_above_hull_meV_per_atom": 137, "magnetic_order": "ferromagnetic", "kind_of_order_is_decided_in_this_method": false}, "notes_on_the_results": {"notes": ["At Sb the calculation gives a contact hyperfine field of +13.6 T, counted as positive along the crystal's net spin moment.", "By Löwdin's projections, Sb's valence shell holds 1.53 s and 3.78 p electrons, of which the p orbital along the axis of Vzz holds 1.24 electrons, and the two across it 1.27 each on average. These counts move charge from anions to cations, so they compare only between sites with like neighbours, and to about 0.03 electron. In our tests an imbalance of under 0.2 electron followed the gradient poorly. In a few test crystals an s electron was worth about −19 mm/s of shift, and a p electron +1.", "The remaining notes are on the crystal's structure and ground state.", "The magnetic order is undecided, since the lowest states are too close to rank with confidence.", "A distortion to a lower symmetry strains the crystal by up to 1.1%, which is averaged out in the structure that is given."]}, "run_times": {"this_property": ["r²SCAN single point with electric field gradients, 2 runs (20 atoms, spin-polarised): 92 s (240 k-points) and 2.5 min (480 k-points) on 16 vCPUs (AMD EPYC).", "r²SCAN single point (20 atoms, 243 k-points, spin-polarised): 1.7 min on 16 vCPUs (AMD EPYC).", "Together these used 91 vCPU-minutes."]}}